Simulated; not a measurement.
{"formula": "AgCuGeSe3", "space_group": "Cc", "property": "Pockels effect", "method": {"name": "r²SCAN perturbation theory for χ⁽²⁾, the Raman tensors, the Born charges and the vibrations at Γ, in a clamped cell at 0 K and at low optical frequency", "program": "The DFT code, with our own scripts for combining those by Veithen, Gonze and Ghosez's formula", "known_error": "The error of these figures isn't known, since our tests against measurement counted no such run."}, "notes": ["Copper's filled 3d levels lie too high in r²SCAN, which often makes the gap far too narrow, so the electrons' response may be several times too large.", "The remaining notes are on the crystal's structure and ground state.", "r²SCAN puts Cu's and Ag's filled d levels too high, so such a compound's gap is typically 0.6 to 1.1 eV too narrow, and can close."], "values": {"largest_r_pm_per_V": null, "largest_n3r_pm_per_V": null, "largest_n3r_over_the_permittivity_along_the_field_pm_per_V": null}, "structure": {"cell": {"a": 7.029, "b": 12.172, "c": 7.079, "beta": 111.36}, "sites": [["Ag", "4a", 0, 0.2505, 0], ["Cu", "4a", -0.0023, 0.0849, 0.4864], ["Ge", "4a", 0.0222, 0.417, 0.5151], ["Se", "4a", 0.3703, 0.0724, 0.6349], ["Se", "4a", 0.3823, 0.4305, 0.6252], ["Se", "4a", 0.4028, 0.2474, 0.103]], "relaxed_in": "r²SCAN", "starting_structure": "a calculated one from the Materials Project"}, "ground_state": {"method": "r²SCAN", "program": "dft", "energy_above_hull_meV_per_atom": 20, "magnetic_order": "none"}, "notes_on_the_results": {"notes": ["This run failed a check, so its figures are only in these notes, as calculated, and aren't given as values. In r²SCAN the gap is only 0.09 eV, under our limit of 0.3 eV, below which a response of third order may be far off. In r²SCAN the least direct gap is only 0.15 eV, under our limit of 0.7 eV, below which a response of third order depends strongly on the gap, and may not be converged. In r²SCAN the gap is only 0.09 eV, under our limit of 0.1 eV, below which the response to a field may not be converged.", "The electrons' response keeps r²SCAN's own gap, which is about 0.1 eV on its k-mesh, though a mesh can miss the band edges. The cell is clamped, as above its acoustic resonances, so the part that a piezoelectric strain adds is left out.", "r in pm/V, with its electrons' and its ions' parts in brackets, and x along a, y along b and z normal to both: r₆₂ = +56.4 (+56.5, −0.17), r₂₁ = +52.9 (+50.0, +2.92), r₃₃ = +42.1 (+29.8, +12.2), r₅₃ = −24.8 (−24.0, −0.84), r₃₁ = −17.2 (−18.3, +1.14), r₄₂ = −3.84 (−4.86, +1.02), and the other independent entries are smaller.", "The largest coefficient for any polarisation of the light and direction of the field is 64.6 pm/V, for light polarised at θ = 87° from z and φ = 127° from x, and a field at θ = 89° from z and φ = −57° from x. The clamped permittivity along that field is 19.6.", "Of that coefficient, taken as positive, the electrons give +64.1 pm/V and the ions +0.51. The ions' largest parts come from the vibrations at 253 cm⁻¹ (+0.66 pm/V, with its kinetic energy 58% on Ge and 42% on Se) and 38 cm⁻¹ (+0.65 pm/V, with 54% on Ag and 33% on Se).", "The electrons' refractive index n at low frequency is 3.934 for light polarised along a; 4.185 along b; 4.496 along z (x lies along a, and z is normal to a and b). A field E changes the refractive index n by −n³rE/2.", "The product n³r reaches 4725 pm/V, for light polarised at θ = 17° from z and φ = 180° from x, and a field at θ = 15° from z and φ = 180° from x. There n is 4.441 and r is 53.9 pm/V, of which the electrons give +42.7 pm/V and the ions +11.2. The ions' largest parts come from the vibrations at 190 cm⁻¹ (+3.54 pm/V, with its kinetic energy 50% on Se, 32% on Cu and 17% on Ge) and 32 cm⁻¹ (+2.60 pm/V, with 49% on Ag, 31% on Se and 15% on Cu).", "The ratio of n³r to the clamped permittivity along the field reaches 231 pm/V, for light polarised at θ = 87° from z and φ = 119° from x, and a field at θ = 89° from z and φ = −43° from x. There n is 4.124, the clamped permittivity is 19.1, and r is 62.8 pm/V, of which the electrons give +61.5 pm/V and the ions +1.24. The ions' largest parts come from the vibrations at 38 cm⁻¹ (+0.95 pm/V, with its kinetic energy 54% on Ag and 33% on Se) and 253 cm⁻¹ (+0.93 pm/V, with 58% on Ge and 42% on Se)."]}, "run_times": {"this_property": ["r²SCAN DFPT Raman tensors and χ⁽²⁾ with their ground state (12 atoms, 4×4×4 k-mesh, 891-point k-mesh for the density and further k-points of its own for the field's response): 38 min on 32 vCPUs (AMD EPYC).", "r²SCAN DFPT Γ-point phonons, permittivity and Born charges with their ground state (12 atoms, 135 k-points, further k-points of its own for the field's response): 3.7 min on 16 vCPUs (AMD EPYC).", "Together these used 21 vCPU-hours."]}}